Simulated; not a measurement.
{"defect": "As in place of Ga (an antisite)", "place": "0.6 Å into the In₀.₅Ga₀.₅As from interface 1, the upper cation-terminated (001) face of In₀.₅Ga₀.₅As under Al₂O₃", "stack": "Al₂O₃ on cation-terminated In₀.₅Ga₀.₅As(001)", "series": ["As on the Ga site of In₀.₅Ga₀.₅As in a stack of Al₂O₃ on cation-terminated In₀.₅Ga₀.₅As(001), by its depth at interface 1, the upper cation-terminated (001) face of In₀.₅Ga₀.₅As under Al₂O₃"], "model": "The clean cell has 262 atoms and is 11.8 × 11.7 Å in the plane. It repeats 19 Å of In₀.₅Ga₀.₅As and 13 Å of amorphous Al₂O₃, with no vacuum. The cell is a periodic stack of 19 Å of In₀.₅Ga₀.₅As(001), at its own r²SCAN lattice in the plane, and 13 Å of amorphous Al₂O₃, of about 3.2 g/cm³. The alloy is ordered, with In and Ga in alternate planes that are normal to the interface. The channel's two faces have 19 In–O, 14 Ga–O and 2 Ga–H bonds. The film has just enough oxygen to close every shell. The learned potentials NEP89 and PET-MAD melted the film and cooled it over about 140 ps, with restraints that kept the faces' chosen bonds, the layers and a small dipole, and kept it from crystallising. It was chosen from several such quenches for a clean gap and a weak field in the channel, in r²SCAN. r²SCAN made and undid 12 defects in it, to let it settle, and relaxed its atoms and its period. A real interface has many local structures, and this is only one model. The disorder of so small a cell leaves a built-in field of about 0.5 V/nm in the film, in HSE06, which shifts its levels with depth.", "method": "Plane-wave PAW DFT in our DFT code, with waves that fade out about a cutoff of 510 eV and end at 561, the one k-point (¼, ¼, ¼) and 0.01 eV of Gaussian smearing. The meta-GGA r²SCAN and the screened hybrid HSE06 each relaxed all the atoms, at a fixed lattice. The learned potential PET-MAD, which knows no charge, relaxed 48 starts near this site and proposed 24 forms. Rough neutral single points, and then the relaxed states' orbitals, suggested which charges could be stable with the Fermi level between about -1.6 and 2.5 eV on HSE06's scale below. No charge past ±4 was tried, nor past ±2 in a cell that differs from the clean one only by an O atom or an added H. r²SCAN relaxed the likeliest forms, and some that were built by rule, with the charge +2, +1, 0, −1 or −2. In each charge that it held, it also relaxed any new form among the lowest two that another learned potential found from those forms and 32 or more distortions. That search had two rounds, whose starts and forms are counted together, repeats included. The second had more and other distortions, and handed up to twice as many forms to r²SCAN. HSE06 relaxed the lowest of them and further starts, with the charge +2, +1, 0, −1 or −2. Each charge's lowest state was then solved again, in every functional, with a free spin and a search for lower electronic states. A charge counts only if it stays at the defect. Its periodic images are removed by this study's own solution of Komsa and Pasquarello's model, with a Gaussian charge and a fitted dipole between layers of calculated permittivity, lined up at the far atoms. As a check, HSE06 relaxed each state again in a cell of twice the area, without that search. A layer's band edges are calculated apart, in the same functional on a k-mesh, and lined up by the potential at its inner atoms. They are the bulk material's, and lack a thin layer's confinement, though a monolayer's are those of the lone sheet. A crystal's have r²SCAN's shift from spin–orbit coupling, which nothing else has, and a glass's lie in the tails of its bands. No energy has vibrations or temperature.", "known_errors": "Against 10 measured levels of dangling bonds at Si and SiC under SiO₂, HSE06 was 0.58 eV off on average (28% of the gap). That failed our check, as it did no better between like cases than predicting no change. On Si its +1/0 levels were on average 0.31 eV too low (28%), and its 0/−1 levels 0.13 eV too high (12%). On SiC those of a C adatom over a second-layer C, which may not be the measured centre, were 2.01 eV too high (62%). Against 46 measured levels of main-group defects in bulk crystals, placed in the middle of such stacks' channels, HSE06 gave a value for 43, and was 0.13 eV off on average (7% of the gap). That missed our marks, but beat predicting no change between like cases. Against 24 measured levels of transition metals placed likewise, HSE06 was 0.18 eV off on average (13% of the gap). That passed our check. Against 9 measured levels in insulators, which are less surely assigned, HSE06 gave a value for 7, and was 0.54 eV off on average (8% of the insulator's calculated gap), mostly too low. That missed our marks, but beat predicting no change between like cases. Against 36 measured valence offsets at insulators, HSE06 was 0.73 eV off on average (36% of their size), mostly too low. That missed our marks, but beat predicting no change between like cases. HSE06's isotropic hyperfine couplings were a median of 22% from 9 measured ones. That missed our marks, but beat predicting no change between like cases. This stack's HSE06 barrier for holes from In₀.₅Ga₀.₅As into amorphous Al₂O₃, as a mean over its interfaces, is 0.50 eV (19%) under one laboratory's measurement. This stack's HSE06 barrier for electrons from the valence edge of In₀.₅Ga₀.₅As into amorphous Al₂O₃, as a mean over its interfaces, is 0.08 eV (2%) under the median of 2 laboratories' measurements. A 4×4 k-mesh moved r²SCAN's formation energies of seven defects by up to 0.03 eV (about 1%) in a stack on Si that is 12 Å wide, and a Si vacancy's by 0.18 eV (about 5%) in one of 11 Å. The search for forms had one round unless the method says two, and it can miss a lower one, above all in a glass. After one round, a harder search put some charge over 0.1 eV lower in r²SCAN in 18 of 70 random defects, by 0.55 eV on average (19% of those formation energies) and up to 1.3. After two, a third round did so in 8 of 50 others, by 0.47 eV on average (23% of those formation energies) and up to 1.0. A state with fewer than two unpaired electrons had our DFT code's light search for lower electronic states, and its standard one lowered none of 180 such states. In 139 defects, VASP's r²SCAN levels on the same structures differed by 0.02 eV on average (0.8% of the first layer's HSE06 gap).", "notes": ["A cell of twice the area moves HSE06's energy of charge +1 by +0.19 eV and 0 by +0.18 eV, so the values aren't converged to better than that.", "In a cell of twice the area, charge 0 relaxed to other bonds, which is part of its change there.", "At a level outside the gap of In₀.₅Ga₀.₅As, one of the two charges would in time give its carrier to those bands. It stays at the defect here, since this thin cell's gap is wider or its own atoms hold it."], "conventions": "Edges, levels and orbitals count from each functional's own valence edge of In₀.₅Ga₀.₅As, where that layer comes nearest to the defect. A formation energy has the Fermi level there, and exchanges atoms with grey As and α-Ga. A solid element has its r²SCAN structure, with rVV10 for As, a dense k-mesh, and no spin unless it's Cr, Mn, Fe, Co or Ni. A hybrid's energy for a metal is a doubtful zero, as the program often warned there of an unstable state, and its search lowered Co and Ni by 0.1 to 0.3 eV an atom. Atoms keep their numbers in the clean stack. The near atoms' places count from the defect's centre, with z across the layers. Each is at its periodic image nearest that, so a bond may cross the cell's edge. An IAO charge is an atom's charge in our DFT code's intrinsic atomic orbitals. A distortion includes any shift of whole layers against each other, which so small a cell can exaggerate.", "the_site_in_the_clean_stack_in_HSE06": {"atoms": [{"atom": "Ga104", "bonds_angstrom": ["O 1.895", "O 1.929", "As 2.419", "As 2.471"], "bond_angles_degrees": [83.1, 92.4, 100.3, 107.5, 130.0, 130.8], "iao_charge": 0.61}]}, "band_edges_eV": {"HSE06": {"In₀.₅Ga₀.₅As": {"valence": 0.0, "conduction": 0.52}, "amorphous Al₂O₃": {"valence": -2.36, "conduction": 3.07}}, "HISS": {"In₀.₅Ga₀.₅As": {"valence": 0.0, "conduction": 0.84}, "amorphous Al₂O₃": {"valence": -2.87, "conduction": 3.64}}, "TASK": {"In₀.₅Ga₀.₅As": {"valence": 0.0, "conduction": 0.83}, "amorphous Al₂O₃": {"valence": -1.9, "conduction": 4.22}}, "r²SCAN": {"In₀.₅Ga₀.₅As": {"valence": 0.0, "conduction": 0.19}, "amorphous Al₂O₃": {"valence": -1.74, "conduction": 2.63}}, "G₀W₀ from HSE06, in the bulk crystal, on HSE06's scale, with no like correction to the defect's levels": {"known_error": "G₀W₀'s edges aren't shown to be better than the hybrids'. It has no vertex terms or vibrations, its gap of Si is 1.41 eV, or 26% over the 1.12 measured at room temperature, and a start from r²SCAN made seven crystals' gaps 6 to 15% narrower.", "In₀.₅Ga₀.₅As": {"valence": -0.53, "conduction": 0.14}}}, "lowest held charges as the Fermi level rises through the gap of In₀.₅Ga₀.₅As": {"HSE06": ["+2", "0"], "HISS": ["+2", "0"], "TASK": ["0"], "r²SCAN": ["+2", "0"]}, "charge_transition_levels": [{"charges": "+2/+1", "eV": {"HSE06": 0.51, "HISS": 0.72, "TASK": 0.34, "r²SCAN": 0.21}, "against In₀.₅Ga₀.₅As": {"in the gap": ["HSE06", "HISS", "TASK"], "over the conduction edge": ["r²SCAN"]}, "in_HSE06": {"both_charges_can_be_the_lowest": false, "mass_weighted_distortion_angstrom_root_u": 6.2, "note": "The two charges differ in their bonds, so the distortion and any relaxation energy include that rebonding, which may have a barrier.", "from the edges of In₀.₅Ga₀.₅As, eV": {"over_valence": 0.51, "under_conduction": 0.01}, "from the edges of amorphous Al₂O₃, eV": {"over_valence": 2.88, "under_conduction": 2.56}, "at the fixed atoms of charge +2": {"vertical_level_eV": 1.11, "relaxation_energy_eV": 0.6}, "at the fixed atoms of charge +1": {"vertical_level_eV": -0.1, "relaxation_energy_eV": 0.62}, "eV in a cell of twice the area": 0.61}}, {"charges": "+2/0", "eV": {"HSE06": 0.39, "HISS": 0.58, "TASK": -0.02, "r²SCAN": 0.1}, "against In₀.₅Ga₀.₅As": {"in the gap": ["HSE06", "HISS", "r²SCAN"], "under the valence edge": ["TASK"]}, "in_HSE06": {"both_charges_can_be_the_lowest": true, "mass_weighted_distortion_angstrom_root_u": 22.6, "note": "The two charges differ in their bonds, so the distortion and any relaxation energy include that rebonding, which may have a barrier.", "from the edges of In₀.₅Ga₀.₅As, eV": {"over_valence": 0.39, "under_conduction": 0.13}, "from the edges of amorphous Al₂O₃, eV": {"over_valence": 2.75, "under_conduction": 2.68}, "eV in a cell of twice the area": 0.43}}, {"charges": "+1/0", "eV": {"HSE06": 0.27, "HISS": 0.45, "TASK": -0.37, "r²SCAN": -0.01}, "against In₀.₅Ga₀.₅As": {"in the gap": ["HSE06", "HISS"], "under the valence edge": ["TASK", "r²SCAN"]}, "in_HSE06": {"both_charges_can_be_the_lowest": false, "mass_weighted_distortion_angstrom_root_u": 21.0, "note": "The two charges differ in their bonds, so the distortion and any relaxation energy include that rebonding, which may have a barrier.", "from the edges of In₀.₅Ga₀.₅As, eV": {"over_valence": 0.27, "under_conduction": 0.25}, "from the edges of amorphous Al₂O₃, eV": {"over_valence": 2.63, "under_conduction": 2.81}, "at the fixed atoms of charge +1": {"vertical_level_eV": 1.06, "relaxation_energy_eV": 0.79}, "at the fixed atoms of charge 0": {"vertical_level_eV": -0.21, "relaxation_energy_eV": 0.48}, "eV in a cell of twice the area": 0.26}}, {"charges": "0/−1", "eV": {"HSE06": 1.64, "HISS": 1.81, "TASK": 1.77, "r²SCAN": 1.39}, "against In₀.₅Ga₀.₅As": {"over the conduction edge": ["HSE06", "HISS", "TASK", "r²SCAN"]}, "in_HSE06": {"both_charges_can_be_the_lowest": false, "mass_weighted_distortion_angstrom_root_u": 15.9, "note": "The two charges differ in their bonds, so the distortion and any relaxation energy include that rebonding, which may have a barrier.", "from the edges of In₀.₅Ga₀.₅As, eV": {"over_valence": 1.64, "under_conduction": -1.12}, "from the edges of amorphous Al₂O₃, eV": {"over_valence": 4.0, "under_conduction": 1.44}, "at the fixed atoms of charge −1": {"vertical_level_eV": 0.63, "relaxation_energy_eV": 1.01}, "eV in a cell of twice the area": 1.52}}, {"charges": "0/−2", "eV": {"HSE06": 1.63, "HISS": 1.86, "TASK": 1.7}, "against In₀.₅Ga₀.₅As": {"over the conduction edge": ["HSE06", "HISS", "TASK"]}, "in_HSE06": {"both_charges_can_be_the_lowest": true, "mass_weighted_distortion_angstrom_root_u": 17.1, "note": "The two charges differ in their bonds, so the distortion and any relaxation energy include that rebonding, which may have a barrier.", "from the edges of In₀.₅Ga₀.₅As, eV": {"over_valence": 1.63, "under_conduction": -1.11}, "from the edges of amorphous Al₂O₃, eV": {"over_valence": 3.99, "under_conduction": 1.45}, "eV in a cell of twice the area": 1.57}}, {"charges": "−1/−2", "eV": {"HSE06": 1.62, "HISS": 1.92, "TASK": 1.62}, "against In₀.₅Ga₀.₅As": {"over the conduction edge": ["HSE06", "HISS", "TASK"]}, "in_HSE06": {"both_charges_can_be_the_lowest": false, "mass_weighted_distortion_angstrom_root_u": 4.7, "from the edges of In₀.₅Ga₀.₅As, eV": {"over_valence": 1.62, "under_conduction": -1.1}, "from the edges of amorphous Al₂O₃, eV": {"over_valence": 3.98, "under_conduction": 1.46}, "at the fixed atoms of charge −2": {"vertical_level_eV": 1.33, "relaxation_energy_eV": 0.28}, "eV in a cell of twice the area": 1.63}}], "U = E(q+1) + E(q−1) − 2E(q), in eV, by q": {"+1": {"HSE06": -0.25, "HISS": -0.27, "TASK": -0.72, "r²SCAN": -0.22}, "0": {"HSE06": 1.37, "HISS": 1.36, "TASK": 2.15, "r²SCAN": 1.41}, "−1": {"HSE06": -0.02, "HISS": 0.11, "TASK": -0.15}}, "charge_states": [{"charge": "+2", "formation_energy_eV": {"HSE06": 1.1, "HISS": 0.87, "r²SCAN": 1.64}, "in_HSE06": {"net_spin_moment_mu_B": 0, "atoms": [{"atom": "As263", "bonds_angstrom": {"O116": 1.705, "O106": 1.806, "As95": 2.404, "As96": 2.434}, "bond_angles_degrees": [98.2, 99.5, 105.3, 106.5, 110.3, 134.3], "iao_charge": 1.19}, {"atom": "As96", "bonds_angstrom": {"As263": 2.434, "Ga88": 2.529, "In83": 2.682}, "bond_angles_degrees": [95.5, 101.5, 104.1], "iao_charge": -0.15, "iao_charge_in_the_clean_stack": -0.18}, {"atom": "In99", "bonds_angstrom": {"O105": 2.094, "O111": 2.113, "O137": 2.192, "O184": 2.372, "As89": 2.587}, "iao_charge": 1.05, "iao_charge_in_the_clean_stack": 0.95}, {"atom": "O116", "bonds_angstrom": {"As263": 1.705, "Al246": 1.798}, "bond_angles_degrees": [139.7], "iao_charge": -0.83, "iao_charge_in_the_clean_stack": -0.85}, {"atom": "Al177", "bonds_angstrom": {"O173": 1.757, "O235": 1.762, "O209": 1.806, "O106": 1.839}, "bond_angles_degrees": [87.7, 104.0, 105.8, 107.9, 114.7, 133.1], "iao_charge": 1.34, "iao_charge_in_the_clean_stack": 1.35}, {"atom": "Al130", "bonds_angstrom": {"O139": 1.751, "O229": 1.78, "O167": 1.805, "O182": 1.864}, "bond_angles_degrees": [86.8, 91.4, 100.8, 112.1, 112.3, 145.0], "iao_charge": 1.38, "iao_charge_in_the_clean_stack": 1.35}, {"atom": "O176", "bonds_angstrom": {"Al248": 1.762, "Al252": 1.893, "Al210": 1.933}, "bond_angles_degrees": [93.8, 96.2, 118.6], "iao_charge": -0.89, "iao_charge_in_the_clean_stack": -0.87}, {"atom": "Al207", "bonds_angstrom": {"O184": 1.737, "O162": 1.748, "O141": 1.76, "O136": 1.767}, "bond_angles_degrees": [93.8, 99.2, 105.3, 110.6, 118.1, 130.6], "iao_charge": 1.37, "iao_charge_in_the_clean_stack": 1.33}], "new_bonds_angstrom": {"As95–As263": 2.4, "As96–As263": 2.43, "In99–O137": 2.19, "O106–As263": 1.81, "O116–As263": 1.7, "Al177–O209": 1.81}, "broken_bonds_angstrom": {"As96–In99": 3.62, "O116–Al177": 3.2, "Al130–O176": 2.48, "Al207–O209": 3.06}, "largest_move_of_a_host_atom_angstrom": {"within 5 Å": 1.22, "beyond": 0.78}, "included_correction_for_periodic_images_eV": 0.14, "near_atoms_angstrom": {"As263": [0.09, -0.23, -0.51], "O116": [0.94, 0.89, 0.45], "O106": [-1.1, -1.05, 0.59], "As95": [-1.39, 1.31, -1.61], "Al177": [-1.55, -0.2, 2.15], "Al246": [1.47, 1.11, 2.16], "As96": [1.58, -2.0, -1.27], "O209": [0.04, 0.17, 2.93], "O162": [2.72, -0.22, 2.3], "O235": [-2.99, 0.77, 1.85], "In103": [-2.28, -2.9, -0.08], "In101": [-2.72, 2.73, 0.4], "Ga86": [0.24, 2.6, -3.04], "O173": [-1.76, -1.47, 3.35], "In87": [-2.85, -0.36, -3.06], "In83": [3.02, -0.43, -2.9], "O109": [3.02, 2.17, 2.0], "Ga88": [0.19, -3.32, -2.92], "Al207": [2.58, -1.4, 3.58], "O105": [4.53, -1.35, 0.34], "O136": [1.17, -2.01, 4.45], "O184": [3.32, -2.67, 2.65], "In99": [4.32, -3.41, 0.63], "O167": [-2.44, 4.59, 2.99], "O141": [3.56, -0.6, 4.81], "O229": [-1.84, -4.13, 4.46], "O182": [-0.1, 5.29, 3.63], "Al248": [-4.31, -4.63, 1.86], "O111": [3.87, -5.02, 1.93], "O137": [-5.59, -3.43, 1.65], "Al210": [-4.35, 4.56, 2.72], "As89": [4.89, -4.81, -1.47], "Al130": [-1.81, 5.88, 4.09], "O176": [-4.16, -5.4, 3.44], "O139": [-2.13, 4.9, 5.5], "Al252": [-5.68, -5.47, 4.57]}}, "change of HSE06's formation energy in a cell of twice the area, eV": 0.1, "higher_forms_without_the_electronic_search": {"r²SCAN": [{"eV_higher": 0.36, "net_spin_moment_mu_B": 0, "new_bonds_angstrom": {"As95–As263": 2.42, "As96–As263": 2.46, "In99–O137": 2.23, "O106–As263": 1.73, "O116–As263": 1.72, "O149–Al177": 1.79, "Al177–O209": 1.89}, "broken_bonds_angstrom": {"As96–In99": 3.67, "O106–Al177": 2.89, "O116–Al177": 3.6, "O149–Al241": 2.9, "O176–Al252": 2.63, "Al207–O209": 2.92}}, {"eV_higher": 0.74, "net_spin_moment_mu_B": 0, "new_bonds_angstrom": {"As95–As263": 2.45, "In101–O167": 2.24, "O106–As263": 1.7, "O116–As263": 1.85, "Al143–O184": 2.03, "O149–Al177": 1.8, "O209–Al233": 2.07}, "broken_bonds_angstrom": {"In99–O184": 2.8, "O106–Al177": 2.78, "Al130–O167": 2.76, "O149–Al241": 3.01, "O167–Al210": 2.32, "O176–Al252": 2.96}}, {"eV_higher": 1.21, "net_spin_moment_mu_B": 0, "new_bonds_angstrom": {"As95–As96": 2.62, "As96–As263": 2.4, "In99–O137": 2.17, "O106–As263": 1.89, "O116–As263": 1.77, "Al177–O209": 1.83}, "broken_bonds_angstrom": {"As95–In101": 3.1, "As96–In99": 5.14, "O116–Al177": 3.11, "Al207–O209": 3.06}}]}}, {"charge": "+1", "formation_energy_eV": {"HSE06": 1.61, "HISS": 1.58, "r²SCAN": 1.85}, "in_HSE06": {"net_spin_moment_mu_B": 1, "atoms": [{"atom": "As263", "bonds_angstrom": {"O116": 1.725, "O106": 1.855, "As95": 2.471, "As96": 2.758}, "bond_angles_degrees": [95.0, 97.1, 103.4, 103.9, 109.1, 142.9], "iao_charge": 1.02}, {"atom": "As96", "bonds_angstrom": {"Ga88": 2.494, "In83": 2.654, "As263": 2.758}, "bond_angles_degrees": [87.1, 95.4, 99.1], "iao_charge": -0.18, "iao_charge_in_the_clean_stack": -0.18}, {"atom": "O116", "bonds_angstrom": {"As263": 1.725, "Al246": 1.774}, "bond_angles_degrees": [141.2], "iao_charge": -0.84, "iao_charge_in_the_clean_stack": -0.85}, {"atom": "Al177", "bonds_angstrom": {"O235": 1.756, "O173": 1.766, "O209": 1.815, "O106": 1.82}, "bond_angles_degrees": [87.2, 105.3, 106.3, 109.4, 113.2, 131.7], "iao_charge": 1.34, "iao_charge_in_the_clean_stack": 1.35}, {"atom": "Al130", "bonds_angstrom": {"O139": 1.751, "O229": 1.777, "O167": 1.8, "O182": 1.852}, "bond_angles_degrees": [87.5, 90.9, 101.2, 111.6, 114.0, 143.6], "iao_charge": 1.39, "iao_charge_in_the_clean_stack": 1.35}, {"atom": "O176", "bonds_angstrom": {"Al248": 1.769, "Al252": 1.879, "Al210": 1.926}, "bond_angles_degrees": [93.9, 96.3, 119.2], "iao_charge": -0.9, "iao_charge_in_the_clean_stack": -0.87}, {"atom": "Al207", "bonds_angstrom": {"O184": 1.733, "O162": 1.744, "O141": 1.762, "O136": 1.771}, "bond_angles_degrees": [93.7, 99.3, 104.9, 110.1, 118.7, 131.1], "iao_charge": 1.37, "iao_charge_in_the_clean_stack": 1.33}, {"atom": "O209", "bonds_angstrom": {"Al177": 1.815, "Al246": 1.886, "Al174": 1.944}, "bond_angles_degrees": [92.5, 124.9, 141.4], "iao_charge": -0.9, "iao_charge_in_the_clean_stack": -0.92}], "new_bonds_angstrom": {"As95–As263": 2.47, "As96–As263": 2.76, "In99–O137": 2.32, "O106–As263": 1.85, "O116–As263": 1.72, "Al177–O209": 1.82}, "broken_bonds_angstrom": {"O116–Al177": 3.18, "Al130–O176": 2.55, "Al207–O209": 3.05}, "largest_move_of_a_host_atom_angstrom": {"within 5 Å": 1.19, "beyond": 0.56}, "hirshfeld_spins": {"As96": 0.41, "As95": 0.19, "As263": 0.11}, "hyperfine_couplings_MHz": [{"atom": "As263", "isotope": "As-75", "isotropic": 1548.0, "principal_values": [1479.9, 1545.8, 1618.2]}, {"atom": "As96", "isotope": "As-75", "isotropic": 167.0, "principal_values": [22.0, 29.7, 449.3]}, {"atom": "As95", "isotope": "As-75", "isotropic": 157.8, "principal_values": [83.2, 87.0, 303.2]}, {"atom": "As89", "isotope": "As-75", "isotropic": 168.8, "principal_values": [156.6, 161.4, 188.4]}], "localised_orbitals": [{"eV": -0.01, "spin": "up", "filling": 1.0, "share_on_the_near_atoms": 0.69, "largest_shares": {"As96": 0.31, "As95": 0.18, "As263": 0.13}}, {"eV": 1.02, "spin": "down", "filling": 0.0, "share_on_the_near_atoms": 0.62, "largest_shares": {"As96": 0.29, "As95": 0.14, "As263": 0.11, "In99": 0.05}}], "included_correction_for_periodic_images_eV": 0.01, "near_atoms_angstrom": {"As263": [0.1, -0.26, -0.56], "O116": [0.9, 0.88, 0.45], "O106": [-1.12, -1.07, 0.58], "As95": [-1.45, 1.38, -1.55], "Al177": [-1.56, -0.22, 2.13], "Al246": [1.45, 1.11, 2.13], "O209": [0.02, 0.17, 2.94], "As96": [1.86, -2.29, -1.19], "O162": [2.71, -0.2, 2.31], "O235": [-3.0, 0.75, 1.88], "In103": [-2.25, -2.88, -0.08], "In101": [-2.73, 2.77, 0.37], "Ga86": [0.2, 2.58, -2.99], "O173": [-1.77, -1.48, 3.35], "In87": [-2.81, -0.33, -3.02], "In83": [3.05, -0.57, -2.82], "O109": [3.02, 2.16, 1.98], "Ga88": [0.35, -3.41, -2.84], "Al174": [-0.37, -0.98, 4.45], "Al207": [2.57, -1.39, 3.58], "O184": [3.29, -2.65, 2.64], "O136": [1.15, -2.0, 4.45], "O141": [3.55, -0.59, 4.81], "O167": [-2.45, 4.61, 3.01], "O229": [-1.86, -4.11, 4.45], "O182": [-0.1, 5.3, 3.62], "Al248": [-4.36, -4.6, 1.81], "Al210": [-4.37, 4.59, 2.7], "Al130": [-1.79, 5.9, 4.08], "O176": [-4.2, -5.37, 3.4], "O139": [-2.12, 4.92, 5.5], "Al252": [-5.7, -5.45, 4.53]}}, "change of HSE06's formation energy in a cell of twice the area, eV": 0.19, "higher_forms_without_the_electronic_search": {"HSE06": [{"eV_higher": 0.2, "net_spin_moment_mu_B": 1, "new_bonds_angstrom": {"As95–As263": 2.44, "In101–O167": 2.26, "O106–As263": 1.71, "O116–As263": 1.86, "Al143–O184": 2.02, "O149–Al177": 1.8, "O209–Al233": 2.06}, "broken_bonds_angstrom": {"In99–O184": 2.9, "O106–Al177": 2.79, "Al130–O167": 2.76, "O149–Al241": 3.0, "O167–Al210": 2.32, "O176–Al252": 2.97}}], "r²SCAN": [{"eV_higher": 0.11, "net_spin_moment_mu_B": 1, "new_bonds_angstrom": {"As95–As263": 2.45, "In101–O167": 2.27, "O106–As263": 1.72, "O116–As263": 1.88, "Al143–O184": 2.02, "O149–Al177": 1.8, "O209–Al233": 2.06}, "broken_bonds_angstrom": {"In99–O184": 2.89, "O106–Al177": 2.78, "Al130–O167": 2.76, "O149–Al241": 3.01, "O167–Al210": 2.32, "O176–Al252": 2.96}}, {"eV_higher": 0.33, "net_spin_moment_mu_B": 1, "new_bonds_angstrom": {"As95–As263": 2.43, "In99–O137": 2.24, "O106–As263": 1.84, "O116–As263": 1.88, "Al143–O184": 1.99}, "broken_bonds_angstrom": {"As96–In99": 3.44, "In99–O184": 3.01}}, {"eV_higher": 0.37, "net_spin_moment_mu_B": 1, "new_bonds_angstrom": {"As95–As263": 2.43, "O106–As263": 1.83, "O116–As263": 1.85, "Al143–O184": 2.02}, "broken_bonds_angstrom": {"In99–O184": 2.85}}, {"eV_higher": 0.9, "net_spin_moment_mu_B": 1, "new_bonds_angstrom": {"As96–As263": 2.48, "In99–O137": 2.33, "O106–As263": 1.91, "O116–As263": 1.78, "Al177–O209": 1.83}, "broken_bonds_angstrom": {"As96–In99": 3.17, "O116–Al177": 3.19, "Al130–O176": 2.51, "Al207–O209": 3.11}}]}}, {"charge": "0", "formation_energy_eV": {"HSE06": 1.88, "HISS": 2.03, "r²SCAN": 1.84}, "in_HSE06": {"net_spin_moment_mu_B": 0, "atoms": [{"atom": "As263", "bonds_angstrom": {"O106": 1.737, "O116": 1.905, "As95": 2.445}, "bond_angles_degrees": [89.5, 92.2, 99.6], "iao_charge": 0.91}, {"atom": "In99", "bonds_angstrom": {"O105": 2.109, "O111": 2.199, "As89": 2.569, "As96": 2.655}, "bond_angles_degrees": [91.2, 97.9, 106.3, 108.4, 113.4, 137.3], "iao_charge": 0.81, "iao_charge_in_the_clean_stack": 0.95}, {"atom": "O184", "bonds_angstrom": {"Al202": 1.702, "Al207": 1.792, "Al143": 1.993}, "bond_angles_degrees": [89.3, 126.2, 132.3], "iao_charge": -0.91, "iao_charge_in_the_clean_stack": -0.9}, {"atom": "O106", "bonds_angstrom": {"As263": 1.737, "In103": 2.051}, "bond_angles_degrees": [137.0], "iao_charge": -0.81, "iao_charge_in_the_clean_stack": -0.85}, {"atom": "Al177", "bonds_angstrom": {"O235": 1.756, "O149": 1.809, "O173": 1.821, "O116": 1.884}, "bond_angles_degrees": [102.7, 103.2, 106.9, 108.7, 114.5, 119.2], "iao_charge": 1.32, "iao_charge_in_the_clean_stack": 1.35}, {"atom": "Al130", "bonds_angstrom": {"O139": 1.745, "O176": 1.771, "O229": 1.792, "O182": 1.875}, "bond_angles_degrees": [95.4, 99.9, 101.2, 107.9, 125.7, 129.8], "iao_charge": 1.39, "iao_charge_in_the_clean_stack": 1.35}, {"atom": "O167", "bonds_angstrom": {"Al241": 1.789, "Al138": 1.893, "In101": 2.282}, "bond_angles_degrees": [99.5, 111.3, 132.6], "iao_charge": -0.87, "iao_charge_in_the_clean_stack": -0.89}, {"atom": "O149", "bonds_angstrom": {"Al177": 1.809, "Al138": 1.834, "Al233": 1.967}, "bond_angles_degrees": [114.3, 117.4, 124.2], "iao_charge": -0.89, "iao_charge_in_the_clean_stack": -0.9}], "new_bonds_angstrom": {"As95–As263": 2.44, "In101–O167": 2.28, "O106–As263": 1.74, "O116–As263": 1.91, "Al143–O184": 1.99, "O149–Al177": 1.81, "O209–Al233": 2.06}, "broken_bonds_angstrom": {"In99–O184": 3.0, "O106–Al177": 2.75, "Al130–O167": 2.75, "O149–Al241": 3.01, "O167–Al210": 2.32, "O176–Al252": 2.98}, "largest_move_of_a_host_atom_angstrom": {"within 5 Å": 1.15, "beyond": 0.84}, "included_correction_for_periodic_images_eV": -0.08, "near_atoms_angstrom": {"As263": [0.0, 0.0, 0.0], "O106": [-1.19, -1.13, 0.57], "O116": [-0.32, 1.09, 1.53], "As95": [-1.42, 1.4, -1.41], "Al246": [1.37, 1.32, 2.31], "As96": [1.57, -2.23, -1.28], "Al177": [-1.7, 0.54, 2.69], "O162": [2.58, -0.02, 2.01], "In103": [-2.11, -2.82, -0.13], "O209": [0.76, 0.25, 3.67], "Ga86": [0.23, 2.53, -2.92], "O235": [-3.25, 0.92, 1.94], "O173": [-1.61, -1.1, 3.46], "In101": [-2.72, 2.84, 0.64], "In87": [-2.74, -0.36, -2.89], "In83": [3.0, -0.62, -2.78], "O109": [2.77, 2.44, 2.08], "Al207": [2.17, -0.98, 3.54], "Al143": [4.19, -0.8, 1.82], "O184": [3.11, -2.24, 2.68], "O149": [-1.52, 1.66, 4.1], "Al241": [-0.5, 3.99, 2.51], "O105": [4.54, -1.65, 0.33], "In99": [3.55, -3.48, -0.02], "O167": [-2.25, 3.68, 2.71], "Al233": [0.27, 1.83, 4.89], "Al138": [-2.64, 3.07, 4.46], "Al202": [3.52, -3.78, 3.28], "O229": [-1.77, -3.94, 4.45], "O111": [3.8, -4.68, 1.81], "O182": [-0.14, 5.56, 3.41], "Al130": [-1.84, -5.67, 4.0], "As89": [5.01, -4.91, -1.58], "O139": [-2.03, 4.74, 5.12], "O176": [-3.4, -5.71, 3.16]}}, "change of HSE06's formation energy in a cell of twice the area, eV": 0.18, "higher_forms_without_the_electronic_search": {"HSE06": [{"eV_higher": 0.05, "net_spin_moment_mu_B": 0, "new_bonds_angstrom": {"As95–As263": 2.43, "O106–As263": 1.86, "O116–As263": 1.88, "Al143–O184": 1.84}, "broken_bonds_angstrom": {"In99–O184": 3.1, "O112–Al143": 2.65}}], "r²SCAN": [{"eV_higher": 0.09, "net_spin_moment_mu_B": 0, "new_bonds_angstrom": {"As95–As263": 2.45, "O106–As263": 1.87, "O116–As263": 1.91, "Al143–O184": 1.96}, "broken_bonds_angstrom": {"In99–O184": 2.97}}, {"eV_higher": 0.2, "net_spin_moment_mu_B": 0, "new_bonds_angstrom": {"As95–As263": 2.49, "As96–As263": 2.47, "In99–O137": 2.2, "O106–As263": 1.9, "Al143–O184": 1.94}, "broken_bonds_angstrom": {"As96–In99": 3.82, "In99–O184": 3.11}}, {"eV_higher": 0.49, "net_spin_moment_mu_B": 0, "new_bonds_angstrom": {"As95–As263": 2.45, "O106–As263": 1.91, "O116–As263": 1.74, "Al177–O209": 1.83}, "broken_bonds_angstrom": {"O116–Al177": 3.13, "Al207–O209": 2.98}}, {"eV_higher": 0.66, "net_spin_moment_mu_B": 0, "new_bonds_angstrom": {"As95–As263": 2.45, "As96–As263": 2.45, "In99–O137": 2.18, "O106–As263": 1.85, "Al143–O184": 1.84}, "broken_bonds_angstrom": {"As96–In99": 3.74, "In99–O184": 3.21, "O112–Al143": 2.64}}, {"eV_higher": 0.75, "net_spin_moment_mu_B": 0, "new_bonds_angstrom": {"As95–As263": 2.33, "In101–O167": 2.23, "In101–As263": 2.76, "O106–As263": 1.79, "O116–As263": 1.72, "Al143–O184": 2.04, "O149–Al177": 1.82, "O209–Al233": 2.05}, "broken_bonds_angstrom": {"As95–In101": 4.42, "In99–O184": 2.91, "In101–O235": 3.35, "O116–Al177": 3.6, "Al130–O167": 2.62, "O149–Al241": 3.11, "O165–Al213": 2.64, "O167–Al210": 2.38, "O176–Al252": 2.98}}, {"eV_higher": 0.92, "net_spin_moment_mu_B": 0, "new_bonds_angstrom": {"As95–As263": 2.41, "In101–O167": 2.38, "O106–As263": 1.73, "O116–As263": 1.73, "Al143–O184": 2.09, "O149–Al177": 1.76, "Al177–As263": 2.57, "O209–Al233": 2.1}, "broken_bonds_angstrom": {"In99–O184": 2.84, "In101–O235": 3.51, "O106–Al177": 3.23, "O116–Al177": 3.69, "Al130–O167": 2.72, "O149–Al241": 3.07, "O165–Al213": 2.64, "O167–Al210": 2.29, "O176–Al252": 2.95}}]}}, {"charge": "−1", "formation_energy_eV": {"HSE06": 3.51, "HISS": 3.84, "r²SCAN": 3.23}, "in_HSE06": {"net_spin_moment_mu_B": 1, "atoms": [{"atom": "As263", "bonds_angstrom": {"O116": 1.862, "As95": 2.395}, "bond_angles_degrees": [95.4], "iao_charge": 0.49}, {"atom": "In99", "bonds_angstrom": {"O105": 2.139, "O111": 2.187, "As89": 2.549, "As96": 2.665}, "bond_angles_degrees": [88.3, 99.7, 107.0, 111.9, 116.6, 132.0], "iao_charge": 0.77, "iao_charge_in_the_clean_stack": 0.95}, {"atom": "O184", "bonds_angstrom": {"Al202": 1.715, "Al143": 1.826, "Al207": 1.828}, "bond_angles_degrees": [89.0, 129.2, 132.6], "iao_charge": -0.92, "iao_charge_in_the_clean_stack": -0.9}, {"atom": "O112", "bonds_angstrom": {"Al180": 1.716, "Ga100": 1.797}, "bond_angles_degrees": [151.8], "iao_charge": -0.88, "iao_charge_in_the_clean_stack": -0.86}, {"atom": "Al143", "bonds_angstrom": {"O105": 1.722, "O162": 1.743, "O238": 1.78, "O184": 1.826}, "bond_angles_degrees": [84.0, 91.6, 110.4, 111.0, 120.8, 126.6], "iao_charge": 1.34, "iao_charge_in_the_clean_stack": 1.33}], "new_bonds_angstrom": {"As95–As263": 2.4, "O116–As263": 1.86, "Al143–O184": 1.83}, "broken_bonds_angstrom": {"In99–O184": 3.14, "O112–Al143": 2.75}, "largest_move_of_a_host_atom_angstrom": {"within 5 Å": 0.77, "beyond": 0.58}, "hirshfeld_spins": {"As263": 0.5}, "hyperfine_couplings_MHz": [{"atom": "As263", "isotope": "As-75", "isotropic": 305.9, "principal_values": [90.2, 107.6, 719.9]}, {"atom": "As96", "isotope": "As-75", "isotropic": 525.9, "principal_values": [506.8, 521.5, 549.3]}, {"atom": "In99", "isotope": "In-115", "isotropic": 508.8, "principal_values": [496.9, 498.6, 530.9]}, {"atom": "As94", "isotope": "As-75", "isotropic": 54.3, "principal_values": [47.1, 49.2, 66.6]}], "localised_orbitals": [{"eV": 0.72, "spin": "up", "filling": 1.0, "share_on_the_near_atoms": 0.68, "largest_shares": {"As263": 0.33, "As96": 0.15, "In99": 0.05}}], "included_correction_for_periodic_images_eV": 0.06, "near_atoms_angstrom": {"As263": [0.54, 0.38, -0.43], "O116": [-0.06, 0.79, 1.29], "O106": [-1.52, -1.27, 0.45], "Al177": [-1.57, -0.21, 1.78], "As95": [-1.34, 1.33, -1.56], "Al246": [1.43, 1.25, 2.29], "As96": [1.59, -2.31, -1.2], "O162": [2.55, -0.17, 1.97], "O235": [-2.92, 0.92, 1.84], "O209": [0.77, 0.22, 3.62], "In103": [-2.2, -3.04, -0.11], "In101": [-2.67, 2.67, 0.46], "O173": [-1.56, -1.24, 3.29], "Ga86": [0.24, 2.53, -3.02], "In87": [-2.72, -0.51, -2.87], "In83": [3.02, -0.7, -2.75], "O109": [2.93, 2.28, 2.1], "Al207": [2.14, -1.02, 3.56], "Al143": [4.02, -1.1, 1.83], "O184": [3.08, -2.36, 2.75], "O105": [4.54, -1.7, 0.3], "In99": [3.64, -3.6, -0.08], "Al180": [-4.67, 1.31, 2.22], "O112": [-5.66, 0.43, 1.12], "Ga100": [-5.87, -0.6, -0.33], "Al202": [3.58, -3.92, 3.27], "O238": [5.36, -1.16, 3.01], "O111": [3.8, -4.77, 1.76], "As89": [5.06, -5.04, -1.64]}}, "change of HSE06's formation energy in a cell of twice the area, eV": 0.06}, {"charge": "−2", "formation_energy_eV": {"HSE06": 5.13, "HISS": 5.76}, "in_HSE06": {"net_spin_moment_mu_B": 0, "atoms": [{"atom": "As263", "bonds_angstrom": {"O116": 1.892, "As95": 2.398}, "bond_angles_degrees": [93.6], "iao_charge": 0.26}, {"atom": "In99", "bonds_angstrom": {"O105": 2.177, "O111": 2.213, "As89": 2.555, "As96": 2.658}, "bond_angles_degrees": [87.3, 99.1, 104.8, 109.4, 121.1, 131.6], "iao_charge": 0.7, "iao_charge_in_the_clean_stack": 0.95}, {"atom": "O184", "bonds_angstrom": {"Al202": 1.712, "Al143": 1.822, "Al207": 1.831}, "bond_angles_degrees": [89.0, 128.4, 134.4], "iao_charge": -0.92, "iao_charge_in_the_clean_stack": -0.9}, {"atom": "O112", "bonds_angstrom": {"Al180": 1.709, "Ga100": 1.792}, "bond_angles_degrees": [155.3], "iao_charge": -0.88, "iao_charge_in_the_clean_stack": -0.86}, {"atom": "Al143", "bonds_angstrom": {"O105": 1.718, "O162": 1.741, "O238": 1.786, "O184": 1.822}, "bond_angles_degrees": [84.0, 91.3, 110.3, 112.7, 121.8, 125.2], "iao_charge": 1.34, "iao_charge_in_the_clean_stack": 1.33}], "new_bonds_angstrom": {"As95–As263": 2.4, "O116–As263": 1.89, "Al143–O184": 1.82}, "broken_bonds_angstrom": {"In99–O184": 3.2, "O112–Al143": 2.8}, "largest_move_of_a_host_atom_angstrom": {"within 5 Å": 0.81, "beyond": 0.63}, "localised_orbitals": [{"eV": 1.36, "spin": "both", "filling": 1.0, "share_on_the_near_atoms": 0.64, "largest_shares": {"As263": 0.34, "As96": 0.08, "In99": 0.06}}], "included_correction_for_periodic_images_eV": 0.21, "near_atoms_angstrom": {"As263": [0.68, 0.5, -0.39], "O116": [-0.07, 0.73, 1.34], "O106": [-1.66, -1.28, 0.44], "Al177": [-1.58, -0.23, 1.76], "As95": [-1.23, 1.42, -1.51], "Al246": [1.42, 1.22, 2.27], "As96": [1.55, -2.29, -1.13], "O162": [2.55, -0.21, 1.98], "O235": [-2.91, 0.93, 1.87], "O209": [0.79, 0.23, 3.66], "In101": [-2.65, 2.67, 0.47], "In103": [-2.26, -3.07, -0.13], "O173": [-1.54, -1.27, 3.28], "In87": [-2.64, -0.44, -2.78], "Ga86": [0.26, 2.62, -3.03], "In83": [3.0, -0.71, -2.71], "O109": [2.94, 2.24, 2.13], "Al207": [2.14, -1.04, 3.58], "Al143": [4.0, -1.14, 1.82], "O184": [3.08, -2.39, 2.77], "O105": [4.54, -1.73, 0.29], "In99": [3.6, -3.65, -0.12], "Al180": [-4.66, 1.29, 2.21], "O112": [-5.61, 0.38, 1.12], "Ga100": [-5.89, -0.62, -0.34], "O238": [5.34, -1.18, 3.0], "Al202": [3.59, -3.95, 3.26], "O111": [3.81, -4.81, 1.75], "As89": [5.12, -5.04, -1.63]}}, "change of HSE06's formation energy in a cell of twice the area, eV": 0.07}], "charges_tried_and_not_held": {"r²SCAN": {"−2": "an electron lay in the stack's own empty states, wholly or in part"}}, "agreement_of_the_functionals": {"formation_energies_of_one_sign": "5 of 5"}, "run_times": ["r²SCAN relaxation in our DFT code, 37 runs (262 atoms): 139 to 2,339 s each on 16 vCPUs (AMD EPYC, AMD EPYC 9755, Intel Xeon, Intel Xeon 6975P-C).", "search of the defect's forms with the learned potential PET-MAD, 2 runs (262 atoms): 216 to 516 s each on 16 vCPUs (AMD EPYC).", "r²SCAN single point with a search for lower states in our DFT code, 2 runs (262 atoms): 114 to 123 s each on 32 vCPUs (AMD EPYC).", "r²SCAN rough single points on the proposed forms in our DFT code, 6 runs (262 atoms): 48 to 219 s each on 16 vCPUs (AMD EPYC, AMD EPYC 9755).", "relaxations with a learned potential, and not DFT, 9 runs (262 atoms): 9 to 17 s each on one shared H100.", "r²SCAN single point with a search for lower states in our DFT code, 4 runs (262 atoms): 17 to 45 s each on one H200.", "r²SCAN single point with a search for lower states in our DFT code (262 atoms): 19 s on one H100.", "HSE06 relaxation in our DFT code, 3 runs (262 atoms): 264 to 836 s each on 32 vCPUs (AMD EPYC).", "HSE06 single point with a search for lower states in our DFT code, 8 runs (262 atoms): 52 to 65 s each on one H200.", "HSE06 relaxation in our DFT code, 7 runs (262 to 524 atoms): 31 to 149 s each on one H100.", "HSE06 relaxation in our DFT code, 4 runs (262 to 524 atoms): 29 to 81 s each on one H200.", "HSE06 single point with a search for lower states in our DFT code, 4 runs (262 atoms): 54 to 87 s each on one H100.", "HISS single point with a search for lower states in our DFT code, 4 runs (262 atoms): 72 to 83 s each on one H100.", "HISS single point with a search for lower states in our DFT code, 2 runs (262 atoms): 75 to 80 s each on one H200.", "TASK single point with a search for lower states in our DFT code, 3 runs (262 atoms): 19 to 21 s each on one H200.", "TASK single point with a search for lower states in our DFT code (262 atoms): 143 s on 32 vCPUs (AMD EPYC).", "TASK single point with a search for lower states in our DFT code, 2 runs (262 atoms): 16 to 21 s each on one H100.", "r²SCAN relaxation in our DFT code (262 atoms): 14 s on one H100."]}